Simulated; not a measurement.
{"material": "amorphous Ta₅₇Ti₃₀Al₈La₅ oxide", "family": "amorphous high-κ oxides", "design": {"base": "Ta", "second": "Ti", "second_percent": 30, "third": "Al", "third_percent": 8, "fourth": "La", "fourth_percent": 5, "nitrogen": 0}, "nominal_atomic_percent": {"Al": 2.48, "La": 1.55, "O": 68.94, "Ta": 17.7, "Ti": 9.32}, "method": "One cell of this glass, which learned potentials quenched from the melt and DFT then relaxed. One cell's values scatter about the glass's. Springs kept the hot anions from pairing. So fast a quench leaves more disorder than a real glass has, and the composition may really crystallise or unmix. VASP then calculated the cells in r²SCAN+rVV10 at one k-point, without spin. A cell counts as relaxed if no force is over 0.15 eV/Å. A learned potential proposes how the ions follow a strain or a field, and directions in which it slides are pinned. That can leave one cell's modulus a fifth too high. The moduli are Voigt's averages, an upper bound. Neighbours are counted within 1.32 times the cation's usual distance to its three nearest anions, and their means are over the cations. The mean bond length averages each kind of bond's median. The formation energy is from the elements' crystals and molecules, whose runs had their own cutoff and k-meshes, with no correction. The electrons' responses are plain r²SCAN's. The spectrum is of independent electrons on a finer mesh, with the empty bands raised by HSE06's shift. Tauc's line is fitted where α is 30,000 to 200,000 per cm, and no gap is given where it ends well below the cells' lowest transitions. The index is at 633 nm, from ε∞ in a finite field, with that spectrum's dispersion.", "check_against_measurements": {"summary": "Against measurements on dense films and bulk glasses of oxides and oxynitrides, this method's mean error, and its root-mean-square error in a change, were: density 1% low and 5% (45 cases); Young's modulus 18% low and 21% (29 cases); index 1% high and 3% (34 cases); dielectric constant κ 3% low and 37% (76 cases); Tauc gap 13% low and 23% (31 cases, and 1 with no value). Over amorphous materials of all sorts, they were 1% high and 2% for 50 bond lengths, and 1% high and 13% for 53 coordination numbers. No formation energy or thermal conductivity was compared.", "properties": {"density": {"bar": "met", "least_change_taken_as_resolved": "12%"}, "Young's modulus": {"bar": "missed, with an error in a change of 21% (23% among films), against a bar of 11% and 64% for predicting no change", "least_change_taken_as_resolved": "26%"}, "refractive index": {"bar": "missed, with an error in a change of 4.1% among films, against a bar of 3.5% and 19% for predicting no change", "least_change_taken_as_resolved": "7%"}, "dielectric constant κ": {"bar": "missed, with an error in a change of 37% (45% among films), against a bar of 15% and 90% for predicting no change", "least_change_taken_as_resolved": "57%"}, "Tauc gap": {"bar": "missed, with an error in a change of 23%, against a bar of 9% and 39% for predicting no change", "least_change_taken_as_resolved": "26%"}, "mean bond length": {"bar": "missed, with an error in a change of 2.7% among films, against a bar of 2% and 22% for predicting no change", "least_change_taken_as_resolved": "4%"}, "mean coordination number": {"bar": "missed, with an error in a change of 13% (15% among films), against a bar of 10% and 69% for predicting no change", "least_change_taken_as_resolved": "17%"}}}, "atoms_in_the_cell": {"Al": 2, "La": 2, "O": 69, "Ta": 18, "Ti": 9}, "density_g_per_cm3": 6.601, "youngs_modulus_gpa": 109.043, "mean_coordination": 5.903, "mean_bond_length_angstrom": 2.014, "formation_energy_ev_per_atom": -3.153, "bulk_modulus_gpa": 94.669, "shear_modulus_gpa": 41.682, "failures": [], "structure_from_the_learned_potential": {"cubic_cell_side_angstrom": 10.988, "positions_angstrom": {"Al": [[6.485, 1.253, 3.106], [6.378, 7.029, 5.002]], "La": [[7.37, 5.285, 0.278], [6.998, 3.081, 7.741]], "O": [[4.755, 7.011, 7.54], [9.813, 6.406, 1.393], [8.313, 2.111, 2.991], [1.83, 10.711, 0.367], [1.95, 6.891, 6.916], [9.279, 7.056, 10.015], [10.075, 6.425, 7.334], [9.239, 6.535, 4.556], [2.592, 8.49, 4.385], [9.366, 3.583, 0.715], [2.231, 10.18, 8.534], [1.377, 5.535, 0.782], [5.009, 9.095, 2.559], [6.485, 7.25, 1.29], [2.472, 5.135, 8.63], [3.355, 5.931, 4.267], [5.227, 1.419, 7.267], [10.832, 0.046, 2.023], [2.257, 3.887, 3.35], [10.71, 10.017, 9.872], [6.941, 8.018, 8.881], [8.653, 2.98, 9.35], [9.979, 4.0, 3.631], [8.151, 10.581, 9.328], [2.514, 1.571, 7.27], [5.111, 4.292, 8.191], [7.595, 5.352, 8.829], [0.267, 7.995, 5.298], [6.022, 5.328, 4.574], [6.188, 9.586, 0.383], [6.144, 1.135, 1.346], [3.491, 8.839, 10.533], [3.326, 1.921, 1.305], [4.209, 4.727, 2.126], [4.865, 6.46, 10.391], [1.104, 7.497, 9.469], [8.024, 3.892, 5.743], [10.899, 5.043, 9.629], [0.231, 2.077, 0.156], [7.266, 7.828, 3.713], [3.807, 1.281, 9.715], [8.729, 9.076, 1.419], [7.988, 5.147, 2.695], [6.0, 3.107, 3.27], [2.57, 10.788, 3.125], [7.467, 7.3, 6.432], [5.585, 3.705, 0.02], [8.854, 0.654, 0.649], [8.706, 0.764, 6.899], [0.539, 2.219, 2.678], [0.415, 8.452, 0.698], [0.48, 2.214, 5.315], [6.76, 1.526, 5.076], [4.93, 0.504, 3.779], [0.849, 6.097, 3.412], [6.282, 1.316, 9.866], [0.315, 3.483, 7.858], [0.992, 4.933, 5.774], [6.677, 9.937, 6.425], [3.814, 10.752, 5.859], [10.63, 1.384, 8.737], [0.158, 10.819, 6.889], [9.108, 9.539, 5.032], [7.315, 10.604, 3.392], [4.901, 9.783, 8.339], [5.135, 8.335, 5.173], [4.113, 3.024, 5.134], [3.387, 7.217, 1.713], [9.36, 8.829, 7.623]], "Ta": [[0.713, 1.605, 7.059], [1.827, 0.856, 1.867], [9.53, 7.882, 5.869], [7.038, 8.951, 2.318], [10.4, 3.101, 9.745], [9.711, 10.564, 8.286], [9.842, 2.03, 1.67], [2.526, 5.591, 2.261], [7.827, 10.88, 5.478], [7.686, 3.783, 3.961], [3.848, 0.32, 8.122], [4.058, 9.652, 4.225], [4.764, 7.908, 0.612], [4.921, 2.039, 0.171], [0.837, 5.445, 7.732], [1.844, 6.889, 5.076], [10.963, 6.666, 10.859], [1.719, 9.279, 10.055]], "Ti": [[9.823, 5.772, 3.077], [0.737, 3.667, 4.277], [5.888, 8.446, 7.521], [10.175, 9.931, 0.786], [4.786, 1.39, 5.442], [4.264, 5.688, 8.698], [7.177, 0.084, 10.793], [4.548, 4.358, 3.931], [8.333, 6.872, 8.413]]}}, "structure_relaxed_by_dft": {"cubic_cell_side_angstrom": 10.883, "positions_angstrom": {"Al": [[6.395, 1.258, 3.02], [6.28, 6.885, 4.924]], "La": [[7.213, 5.146, 0.258], [7.043, 2.84, 7.714]], "O": [[4.836, 6.714, 7.405], [9.673, 6.637, 1.61], [8.146, 2.117, 2.941], [1.632, 10.583, 0.356], [1.99, 7.028, 6.956], [8.992, 6.64, 10.036], [9.935, 6.342, 7.332], [9.15, 6.205, 4.631], [2.512, 8.377, 4.206], [9.499, 3.763, 0.824], [2.098, 9.979, 8.351], [1.264, 5.562, 0.922], [5.038, 8.978, 2.559], [6.515, 7.197, 1.243], [2.703, 5.108, 8.586], [3.386, 5.947, 4.18], [5.198, 1.225, 7.217], [10.677, 0.213, 2.145], [2.46, 3.827, 3.403], [10.584, 9.976, 9.719], [6.913, 8.028, 8.724], [8.538, 3.348, 9.466], [9.924, 3.777, 3.495], [8.038, 10.525, 9.242], [2.472, 1.591, 7.279], [5.059, 3.958, 7.62], [7.038, 5.368, 8.689], [0.223, 7.803, 5.167], [5.983, 5.164, 4.55], [6.134, 9.558, 0.386], [6.041, 1.258, 1.27], [3.418, 8.811, 10.406], [3.279, 1.955, 1.212], [4.21, 4.7, 2.01], [4.945, 6.467, 10.242], [0.986, 7.327, 9.355], [8.069, 3.796, 5.774], [0.078, 5.033, 9.653], [0.317, 2.093, 0.265], [7.254, 7.706, 3.694], [3.778, 1.05, 9.623], [8.657, 9.195, 1.273], [7.887, 4.984, 2.667], [5.822, 3.046, 3.211], [2.6, 10.692, 3.033], [7.387, 7.161, 6.337], [5.227, 3.787, 10.431], [8.837, 0.874, 0.623], [8.543, 0.764, 6.803], [0.728, 2.3, 2.742], [0.362, 8.413, 0.622], [0.443, 2.373, 5.346], [6.713, 1.595, 5.004], [4.917, 0.442, 3.762], [0.844, 5.784, 3.502], [6.302, 1.402, 9.733], [0.429, 3.535, 7.949], [1.185, 4.954, 5.879], [6.557, 9.819, 6.26], [3.695, 10.604, 5.802], [10.318, 1.495, 8.665], [0.131, 10.82, 6.832], [9.032, 9.382, 5.029], [7.282, 10.53, 3.3], [4.737, 9.499, 8.184], [5.036, 8.169, 5.154], [4.032, 2.928, 5.156], [3.404, 7.21, 1.626], [9.243, 8.707, 7.574]], "Ta": [[0.674, 1.732, 7.063], [1.811, 0.893, 1.813], [9.401, 7.659, 5.867], [7.028, 8.823, 2.267], [10.332, 3.147, 9.776], [9.58, 10.467, 8.142], [9.831, 2.214, 1.874], [2.606, 5.636, 2.272], [7.757, 10.735, 5.332], [7.497, 3.73, 4.053], [3.725, 0.167, 7.952], [3.985, 9.521, 4.15], [4.792, 7.905, 0.496], [4.802, 2.062, 0.01], [1.044, 5.526, 7.883], [1.843, 6.807, 5.126], [10.757, 6.603, 0.029], [1.631, 9.122, 9.922]], "Ti": [[9.671, 5.614, 3.066], [0.855, 3.762, 4.252], [5.788, 8.282, 7.347], [10.126, 10.08, 0.755], [4.767, 1.335, 5.416], [4.622, 5.325, 8.561], [7.185, 0.18, 10.732], [4.418, 4.187, 3.87], [8.142, 6.719, 8.364]]}}, "run_times": ["melt and quench on the learned potential PET-MAD-S 1.6 (with VASP's single points, to correct its pressure), 6 runs (99 to 103 atoms): 7,035 to 10,640 s each on 4 vCPUs (AMD EPYC).", "r²SCAN+rVV10 relaxation in VASP, 6 runs (99 to 103 atoms): 1,015 to 5,071 s each on 16 vCPUs (AMD EPYC, Intel Xeon).", "r²SCAN response to a field in VASP, 4 runs (100 to 103 atoms): 2,098 to 3,649 s each on 16 vCPUs (AMD EPYC).", "r²SCAN+rVV10 force constants in VASP, 4 runs (100 to 103 atoms): 705 to 1,748 s each on 16 vCPUs (AMD EPYC, Intel Xeon).", "r²SCAN+rVV10 elastic constants in VASP, 6 runs (99 to 103 atoms): 1,231 to 2,433 s each on 16 vCPUs (AMD EPYC, Intel Xeon).", "HSE06 levels in VASP, 4 runs (100 to 103 atoms): 398 to 670 s each on 16 vCPUs (AMD EPYC, Intel Xeon).", "r²SCAN optical spectrum in VASP, 4 runs (100 to 103 atoms): 752 to 990 s each on 16 vCPUs (AMD EPYC, Intel Xeon).", "r²SCAN response to a field in VASP (again, by damped steps, as the Born charges had missed their sum rule) (103 atoms): 3,934 s on 16 vCPUs (AMD EPYC)."]}